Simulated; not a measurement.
{"film": "amorphous In–Ga–Zn oxide (In:Ga:Zn = 1:4:1)", "defect": "one H in an oxygen vacancy", "method": "Plane-wave PAW DFT in VASP 6.6.1, with the potentials In_d, Ga_d_GW, Zn, O and H, at 450 eV, in a periodic amorphous cell of about 72 metal atoms, made self-consistent at the one k-point (¼, ¼, ¼). Each run begins with a rough one in PBEsol, which in a charged cell gives a BRMIX warning, as it starts from neutral atoms. Every run is a single point at a structure that r²SCAN relaxed in our DFT code, in a cell that a learned potential had quenched. A defect's structure is a minimum from a search about one site. It needn't be the lowest there, nor its charge the stable one. The cell has one defect for about 100 O, and a uniform background cancels any charge. Its O are matched to the perfect film's by the least movement, which also names any vacant site, and a distance from the defect is from the nearest of that site and its H. r²SCAN and LAK are meta-GGAs, and HSE06 is a screened hybrid. A hyperfine coupling, as ESR or ENDOR sees it, is between the cell's one unpaired electron and a nucleus, with the atoms at rest, scalar relativity and no spin–orbit coupling. It has an isotropic (Fermi contact) part and a dipolar one, and its principal values include both. The core's polarisation is included for O, and left out for the metals. The nuclear g-factors are 5.586 for ¹H, −0.758 for ¹⁷O, 1.231 for ¹¹⁵In, 1.344 for ⁶⁹Ga and 0.350 for ⁶⁷Zn, from PySCF's table. An atom's spin is that within its own sphere, so the atoms' spins add up to less than one, and H's small sphere holds only about 37% of a neutral H atom's. The spread is the share of the atoms over which the spin lies, by the participation ratio of their spins' sizes. The pattern's standard deviation is that in field of all the ESR lines together, resolved splittings included, from the couplings of all the cell's In, Ga and H, taken as those isotopes, over all directions, at a g of 2 and in a much greater field. It isn't one line's width, and where one nucleus gives most of it, ESR may see separate lines. In, Ga and Zn count as bonded to O within 2.65, 2.35 and 2.5 Å, and to H within 2.45, 2.2 and 2.25, and H to O within 1.3.", "film's_making": "The film is modelled by 8 cubic, periodic and stoichiometric cells of 174 atoms, with no surface and no hydrogen of their own. A learned potential cooled each from a melt, at 10 K/ps from 1,900 to 700 K, at no pressure. r²SCAN relaxed the cells to zero pressure, though a cube keeps a shear stress of about 1 GPa, and aged them: it put a vacancy (neutral, and +2) or a proton at each O, or a hydride beside each metal atom, relaxed, undid that and relaxed again, and kept any form that was over 0.04 eV lower with no O–O or metal–metal bond. A wider search can still find lower ones. A sputtered or ALD film isn't made so, and its structure may differ.", "known_errors": "Such a form is almost never the stable one, and many sites have none. Of about 2,100, 99% lay over the mean of the two neighbouring charges in HSE06, and a neutral H atom by 1.7 to 3.2 eV. In eight small radicals in r²SCAN, each element's largest principal values were on average within 3% of those of PySCF with all electrons. In another, whose spin lies in a p orbital of O, r²SCAN's isotropic part there was 50% too large, and HSE06's 4%. At a Zn with spin in its d shell, the core's term that is left out can exceed the isotropic coupling. In six defects' cells in r²SCAN, four k-points moved the largest isotropic coupling by at most 3%, though in three the gap closed, so a larger cell, which wasn't tried, might not hold the electron so. LAK's and HSE06's values are at r²SCAN's structure, and would differ at their own. No second code has repeated a film.", "lab_check": "Against the largest principal values at ten nuclei, of interstitial Zn in ZnSe, H in CaF₂, muonium in MgO and the radicals ZnH, GaO and InO, HSE06's median miss was 5%, with eight within 30%, which passes our bars of 15% and three quarters. r²SCAN's was 5%, and LAK's 6%. But the only Ga and In among them, in GaO and InO, were 46 and 68% too small in HSE06, 30 and 44% in r²SCAN, and 10 and 12% in LAK. We found no measured coupling of a vacancy, or in a film.", "series": "Hyperfine couplings: single H atoms in oxygen vacancies in amorphous In–Ga–Zn oxide (In:Ga:Zn = 1:4:1)", "cell": {"name": "cell 3, site 129", "atoms_with_no_defect": "In12 Ga48 Zn12 O102", "side_Å": 12.95, "film's_density_g/cm³": 5.53}, "charge": "0", "hydrogen_is": "H on metal", "metals_about_the_vacant_site_in_the_perfect_film": "InGa3", "atoms_within_4_Å_of_the_defect_or_described_below,_by_their_numbers_in_this_cell,_xyz_in_Å": "the vacant site: -0.42 0.81 -0.28; H 173: 0.00 0.00 0.00; Ga 36: 0.29 0.84 1.32; Ga 16: -1.47 -0.75 -0.97; O 116: -2.14 1.07 -1.28; O 86: -0.76 2.37 1.25; Ga 59: -2.12 2.49 -0.07; O 172: -0.24 -2.33 -0.75; O 75: 1.41 2.42 -0.89; In 2: 0.97 0.98 -2.38; O 167: 2.06 -0.60 -1.41; O 88: -2.33 -0.91 0.71; O 117: -0.62 -0.33 -2.72; O 80: 2.14 0.98 1.45; O 156: -0.37 0.02 2.88; O 155: -1.12 3.72 -1.12; Ga 39: 1.51 -2.37 -1.34; Ga 29: -1.60 -1.27 2.42; Ga 31: 0.49 3.96 -0.27; Ga 14: -1.94 1.31 -3.16; O 162: -0.38 2.20 -3.65; Ga 19: 3.44 -0.39 1.35; O 160: -2.82 -1.59 -1.99; Ga 28: 3.18 2.45 -0.33; Ga 43: -4.48 2.09 1.61; In 7: -5.05 1.41 5.01; Ga 48: -2.57 4.79 -1.79; O 148: -3.62 3.53 -0.75; O 110: -5.23 0.36 1.50", "electrons": "one more than O²⁻, OH⁻, H⁻ and H₂ need", "spin's_spread": {"r²SCAN": 0.033, "LAK": 0.034, "HSE06": 0.03}, "atom_with_the_most_spin_in_its_sphere": {"r²SCAN": "Ga 43", "LAK": "Ga 43", "HSE06": "Ga 43"}, "nuclei,_which_are_any_H_and_the_atoms_with_the_most_spin_or_contact_density": [{"nucleus": "¹H of atom 173", "neighbours_(and_how_many_O_each_metal_has)": "Ga at 1.59 Å (3 O), Ga at 1.92 Å (5 O); nearest O at 2.46 and 2.57 Å", "spin_in_s,_p_and_d": {"r²SCAN": "0.000 0.000 0.000", "LAK": "0.000 0.000 0.000", "HSE06": "0.000 0.000 0.000"}, "isotropic_coupling_MHz": {"r²SCAN": 1.0, "LAK": 0.5, "HSE06": 0.9}, "principal_values_MHz": {"r²SCAN": [0.1, 0.4, 2.5], "LAK": [-0.1, -0.4, 2.1], "HSE06": [0.0, 0.3, 2.5]}}, {"nucleus": "⁶⁹Ga of atom 43", "neighbours": "O at 1.86, 1.88 and 1.89 Å; nearest metal Zn at 2.90 Å", "from_the_defect_Å": 4.66, "in_the_perfect_film": "O at 1.85, 1.88, 1.89 and 1.89 Å; nearest metal Zn at 3.03 Å", "moved_from_there_Å": 0.24, "spin_in_s,_p_and_d": {"r²SCAN": "0.123 0.115 0.006", "LAK": "0.125 0.112 0.004", "HSE06": "0.127 0.118 0.008"}, "isotropic_coupling_MHz": {"r²SCAN": 2385, "LAK": 2452, "HSE06": 2433}, "principal_values_MHz": {"r²SCAN": [2311, 2313, 2531], "LAK": [2374, 2376, 2606], "HSE06": [2356, 2358, 2585]}}, {"nucleus": "¹⁷O of atom 148", "neighbours_(and_how_many_O_each_metal_has)": "Ga at 1.82 Å (4 O), Ga at 1.94 Å (5 O), Ga at 1.95 Å (4 O)", "from_the_defect_Å": 4.22, "in_the_perfect_film": "Ga at 1.81 Å (4 O), Ga at 1.91 Å (5 O), Ga at 1.97 Å (5 O)", "moved_from_there_Å": 0.16, "spin_in_s,_p_and_d": {"r²SCAN": "0.009 0.061 0.000", "LAK": "0.009 0.063 0.000", "HSE06": "0.009 0.059 0.000"}, "isotropic_coupling_MHz": {"r²SCAN": -80, "LAK": -84, "HSE06": -80}, "principal_values_MHz": {"r²SCAN": [-67, -68, -104], "LAK": [-71, -72, -107], "HSE06": [-68, -68, -104]}}, {"nucleus": "⁶⁹Ga of atom 59", "neighbours": "O at 1.86, 1.89, 1.90 and 1.95 Å; nearest metal Ga at 2.90 Å", "from_the_defect_Å": 2.39, "in_the_perfect_film": "O at 1.84, 1.86, 1.87, 1.97 and 2.18 Å; nearest metal Ga at 2.90 Å", "moved_from_there_Å": 0.43, "spin_in_s,_p_and_d": {"r²SCAN": "0.017 0.028 0.015", "LAK": "0.016 0.025 0.015", "HSE06": "0.018 0.030 0.016"}, "isotropic_coupling_MHz": {"r²SCAN": 322, "LAK": 302, "HSE06": 323}, "principal_values_MHz": {"r²SCAN": [295, 300, 372], "LAK": [273, 277, 356], "HSE06": [295, 300, 375]}}, {"nucleus": "¹⁷O of atom 110", "neighbours_(and_how_many_O_each_metal_has)": "Ga at 1.84 Å (4 O), Ga at 1.89 Å (3 O), Zn at 2.14 Å (4 O), Zn at 2.24 Å (5 O)", "from_the_defect_Å": 5.15, "in_the_perfect_film": "Ga at 1.82 Å (4 O), Ga at 1.88 Å (4 O), Zn at 2.10 Å (4 O), Zn at 2.31 Å (5 O)", "moved_from_there_Å": 0.23, "spin_in_s,_p_and_d": {"r²SCAN": "0.004 0.051 0.000", "LAK": "0.004 0.055 0.000", "HSE06": "0.005 0.049 0.000"}, "isotropic_coupling_MHz": {"r²SCAN": -38.2, "LAK": -39.4, "HSE06": -37.7}, "principal_values_MHz": {"r²SCAN": [-27.6, -27.9, -59.2], "LAK": [-28.8, -29.0, -60.2], "HSE06": [-27.4, -27.9, -58.0]}}, {"nucleus": "¹¹⁵In of atom 7", "neighbours": "O at 2.09, 2.13, 2.15, 2.20 and 2.28 Å; nearest metal Zn at 3.10 Å", "from_the_defect_Å": 7.05, "in_the_perfect_film": "O at 2.12, 2.15, 2.16, 2.18, 2.22 and 2.42 Å; nearest metal Zn at 2.97 Å", "moved_from_there_Å": 0.16, "spin_in_s,_p_and_d": {"r²SCAN": "0.005 0.003 0.000", "LAK": "0.005 0.003 0.000", "HSE06": "0.005 0.003 0.000"}, "isotropic_coupling_MHz": {"r²SCAN": 158, "LAK": 127, "HSE06": 133}, "principal_values_MHz": {"r²SCAN": [154, 155, 165], "LAK": [124, 124, 134], "HSE06": [129, 129, 140]}}, {"nucleus": "⁶⁹Ga of atom 48", "neighbours": "O at 1.86, 1.91, 1.92, 1.94 and 1.98 Å; nearest metal Zn at 2.74 Å", "from_the_defect_Å": 4.76, "in_the_perfect_film": "O at 1.88, 1.91, 1.92, 1.98 and 1.98 Å; nearest metal Zn at 2.74 Å", "moved_from_there_Å": 0.11, "spin_in_s,_p_and_d": {"r²SCAN": "0.003 0.003 0.001", "LAK": "0.002 0.003 0.001", "HSE06": "0.002 0.003 0.001"}, "isotropic_coupling_MHz": {"r²SCAN": 48.9, "LAK": 46.1, "HSE06": 41.7}, "principal_values_MHz": {"r²SCAN": [45.9, 46.5, 54.4], "LAK": [43.0, 43.4, 52.0], "HSE06": [38.9, 39.4, 46.9]}}], "ESR_pattern's_standard_deviation_mT": {"whole": {"r²SCAN": 97.6, "LAK": 99.7, "HSE06": 99.1}, "without_the_nucleus_that_adds_most": {"r²SCAN": 21.0, "LAK": 18.0, "HSE06": 19.0}}, "run_times": ["r²SCAN single point with spin, and hyperfine couplings, in VASP (174 atoms): 2,016 s on 16 vCPUs (AMD EPYC).", "LAK single point with spin, and hyperfine couplings, in VASP (174 atoms): 1,916 s on 16 vCPUs (Intel Xeon).", "HSE06 single point with spin, and hyperfine couplings, in VASP (174 atoms): 3,369 s on 32 vCPUs (AMD EPYC)."]}